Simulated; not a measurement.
{"formula": "TiVC2", "space_group": "R-3m", "property": "Bader charges", "method": {"name": "r²SCAN, with Bader's analysis of the density", "program": "our DFT code", "known_error": "In our tests on over 100 crystals, our DFT code's and VASP's mean charges of an element differed by 0.01 e in the median, and by about 0.3 e at most, in perchlorates, where our DFT code's match a calculation with all the electrons."}, "notes": ["A Bader charge is not an oxidation state: in a salt it's usually smaller, and in an alloy it also counts how the atoms share the space.", "Our own script averages the atoms' charges, and gives any maximum of the density on a bond between two like atoms of a non-metal or metalloid to those atoms.", "Electrons between the atoms, as in an electride, count as an atom's unless the density has a maximum there."], "structure": {"cell": {"a": 2.989, "c": 14.685}, "sites": [["Ti", "3a", 0, 0, 0], ["V", "3b", 0, 0, 0.5], ["C", "6c", 0, 0, 0.2469]], "relaxed_in": "r²SCAN", "starting_structure": "a calculated one from the Materials Project"}, "values": {"mean_charges_e": {"Ti": 1.76, "V": 1.63, "C": -1.7}, "mean_basin_volumes_Å3": {"Ti": 7.6, "V": 7.5, "C": 11.3}}, "ground_state": {"method": "r²SCAN", "program": "our DFT code", "energy_above_hull_meV_per_atom": 25, "magnetic_order": "none"}, "run_times": {"this_property": ["Our DFT code, r²SCAN single point with Bader charges (4 atoms, 5,324 k-points): 12 s on 4 vCPUs (AMD EPYC)."]}}